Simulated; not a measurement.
{"material": "amorphous Ta₅₄Mg₃₇Hf₉ oxide", "nominal_atomic_percent": {"Hf": 3.1, "Mg": 12.76, "O": 65.52, "Ta": 18.62}, "how_its_cells_were_made": "The learned potential PET-MAD-S 1.6 cooled 6 melts of about 97 atoms (starting temperature 4200 to 4400 K) at 92 to 97 K/ps, with its pressure corrected to DFT's, to 45% of their starting temperature, and then to 300 K in a few ps. VASP, in r²SCAN+rVV10 without spin, then relaxed each glass's atoms and volume at 0 K. Springs kept the hot anions from pairing. So fast a quench leaves more disorder than a real glass has, and the composition may really crystallise or unmix.", "cell": "Number 6 of 6. One cell's values scatter about the glass's.", "atoms_in_the_cell": {"Hf": 3, "Mg": 12, "O": 63, "Ta": 18}, "structure": {"method": "A learned potential's quench, last relaxed in r²SCAN+rVV10 by our DFT code.", "cubic_cell_side_angstrom": 10.699, "positions_angstrom": {"Hf": [[6.81, 0.91, 10.64], [6.24, 9.88, 5.29], [9.69, 6.69, 7.08]], "Mg": [[0.89, 5.92, 2.35], [8.11, 10.67, 2.77], [3.33, 5.8, 7.8], [2.38, 1.7, 0.43], [6.89, 5.47, 2.59], [9.35, 1.68, 8.61], [8.12, 4.49, 8.81], [3.06, 0.48, 5.31], [1.89, 4.9, 5.09], [2.81, 7.39, 0.07], [8.17, 9.42, 8.44], [0.49, 8.79, 1.3]], "O": [[2.46, 2.19, 2.65], [0.89, 6.88, 0.71], [3.72, 0.34, 1.13], [9.87, 5.63, 8.87], [8.38, 4.12, 2.29], [1.49, 9.0, 10.26], [7.11, 8.98, 6.86], [9.77, 8.09, 5.46], [9.34, 2.67, 5.27], [4.61, 8.47, 0.08], [6.98, 7.96, 9.13], [5.31, 6.28, 3.85], [0.12, 0.27, 8.9], [3.71, 3.27, 0.66], [5.12, 8.09, 5.74], [0.34, 2.19, 7.24], [1.08, 7.34, 6.91], [4.96, 9.52, 3.63], [0.62, 9.96, 6.35], [8.72, 0.7, 6.7], [8.59, 6.22, 3.53], [7.86, 2.92, 7.67], [7.05, 0.92, 4.66], [3.54, 3.92, 4.59], [3.47, 8.05, 2.29], [2.82, 1.53, 9.24], [9.86, 8.43, 8.36], [3.07, 1.73, 6.85], [7.69, 6.24, 7.25], [6.8, 6.95, 1.3], [8.15, 0.34, 9.44], [4.39, 5.82, 0.19], [2.56, 6.77, 4.86], [3.94, 3.95, 8.53], [2.78, 9.64, 8.0], [1.29, 3.65, 9.58], [5.46, 3.94, 2.92], [6.15, 2.75, 10.37], [6.43, 10.23, 1.43], [7.36, 4.12, 4.85], [0.03, 4.56, 1.03], [2.72, 5.29, 2.39], [1.27, 10.26, 2.32], [2.11, 6.22, 9.3], [0.48, 7.73, 3.46], [0.44, 4.91, 3.87], [9.91, 0.29, 4.02], [5.62, 2.82, 6.03], [10.21, 2.74, 3.06], [5.14, 5.6, 6.45], [0.39, 1.74, 1.0], [4.71, 7.09, 8.48], [1.37, 1.4, 4.8], [9.09, 3.16, 10.02], [4.79, 0.08, 6.37], [6.5, 5.25, 9.66], [8.25, 1.44, 1.41], [2.68, 9.28, 4.85], [7.63, 9.05, 4.0], [9.33, 8.96, 2.0], [9.75, 5.19, 5.86], [2.03, 4.52, 6.94], [5.36, 0.2, 9.28]], "Ta": [[3.93, 0.38, 8.12], [0.76, 1.18, 2.92], [7.52, 2.36, 5.94], [1.98, 2.91, 7.91], [6.13, 7.3, 7.28], [4.9, 4.11, 10.07], [10.4, 0.87, 5.81], [1.15, 8.25, 5.26], [3.59, 3.74, 2.54], [5.92, 7.04, 10.42], [0.84, 9.38, 8.57], [4.64, 9.61, 1.64], [9.4, 4.27, 4.11], [4.06, 7.69, 4.08], [5.36, 4.4, 5.03], [9.48, 2.94, 1.14], [9.13, 8.0, 3.6], [0.61, 5.39, 10.07]]}}, "density": {"method": "The volume that VASP's r²SCAN+rVV10 gave after the learned potential's quench.", "known_error": "It was 4% from the measured density (root mean square) in 45 oxide glasses and dense films.", "g_per_cm3": 6.9}, "thermal_conductivity": {"method": "Calculated by the harmonic theory of Allen and Feldman, in r²SCAN+rVV10 without spin, by our plane-wave PAW DFT code. That relaxed the cell's atoms again at its volume, to 0.003 eV/Å, and found its force constants by perturbation theory, at 500 eV and Γ. They were interpolated to 4×4×4 wavevectors, with the long-ranged forces of the Born charges. A mode's diffusivity sums its couplings to the others by the heat flux, and we gave that sum's delta function a Gaussian's standard deviation of 1.2 meV, which is four spacings of the lower half of the modes. The modes have Bose–Einstein statistics, and the structure is frozen at every temperature. Anharmonicity, the long free paths of sound waves, any electrons' heat and a film's interfaces are left out.", "known_error": "It usually reads low, and it failed its check on films. For about 55 bulk oxide glasses at room temperature, it gave a median 0.8 of the measured value, and 0.65 to 1.1 for eight in ten. About a quarter of those were measured as diffusivities, which we multiplied by our own heat capacities. For 19 oxide and nitride films the median was 0.8 too, but that range was 0.5 to 1.6, and it predicted the changes between one laboratory's films no better than assuming none. In–Zn and In–Ga–Zn oxides read 0.45 to 0.75, and no oxide of Hf or Zr could be checked. Other temperatures are nearly unchecked, and the cold values can be much lower still, as Si₃N₄'s was at 100 K.", "at_300_k_w_per_m_k": 0.768, "along_x_y_and_z_at_300_k_w_per_m_k": [0.766, 0.748, 0.789], "by_temperature_w_per_m_k": {"100 K": 0.374, "150 K": 0.521, "200 K": 0.63, "250 K": 0.71, "300 K": 0.768, "400 K": 0.843, "500 K": 0.885, "600 K": 0.912}}, "dielectric_response": {"method": "Perturbation theory in r²SCAN+rVV10 by our DFT code, on a shifted 2×2×2 mesh, with the ions' part from the harmonic modes at Γ. One soft mode can dominate that part in a cell.", "known_error": "These weren't themselves checked against measurements. In 356 oxide cells both constants were a median 2% above those of a method in VASP, whose static constant erred by about 25% against measured oxides. That one was 1.6 to 1.8 times too high for five of nine films with much La or Zr, and only 0.4 to 0.6 of the four highest measured constants, those of Nb₂O₅, SrTa₂O₆, LaLuO₃ and a bismuth borate.", "electronic_dielectric_constant": 3.82, "static_dielectric_constant": 15.2, "mean_born_charges_e": {"Hf": 5.35, "Mg": 2.33, "O": -2.23, "Ta": 5.36}}, "run_times": ["r²SCAN+rVV10 relaxation, perturbation theory with a field and Allen–Feldman sums in our DFT code (96 atoms): 486 s on 16 vCPUs (AMD EPYC)."]}